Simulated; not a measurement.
{"formula": "Mg8PtCu2", "space_group": "C2/m", "property": "orbital make-up of the electronic states", "method": {"name": "r²SCAN, with Löwdin's projections of the states", "program": "our DFT code", "known_error": "In our tests on 61 crystals, our DFT code and VASP agreed within 0.05 eV on a centre and 1 point on a share nine times in ten, but another choice of orbitals often changes a share by 10 to 60% of itself, and typically moves a centre by 0.1 eV, or by 0.3 for an early metal's d and 0.7 for a metal's p."}, "notes": ["Our DFT code projects the states on free atoms' orbitals, made orthogonal by Löwdin's method, and our own script averages over energy, so counts and shares are approximate.", "A shell's centre is the mean energy of the middle 80% of its filled states, over all its element's atoms, and its marks are the means around their 10% and 90% points. Its count includes its share of the bonds, so a formally empty shell has one too.", "Energies are from the Fermi level, and states are counted down to −12 eV. A shell may have gaps between its marks, so its centre is a mean and needn't be a level. Weight in a distant band can pull a mark far out, and the centre too.", "Densities of states are of both spins, and are converged to about 5%, except beside narrow peaks and in dips. Those at the Fermi level are averaged over about 0.1 eV, so beside a steep edge they take in its tail.", "These states are calculated without spin–orbit coupling, which would split Pt 5d."], "caution": "Some of these results are doubtful; see the notes after them.", "values": {"filled_shells": {"Pt 5d": {"electrons_per_atom": 9.5, "centre_eV": -3.41, "lower_mark_eV": -4.1, "upper_mark_eV": -2.4}, "Cu 3d": {"electrons_per_atom": 9.9, "centre_eV": -3.2, "lower_mark_eV": -3.6, "upper_mark_eV": -2.9}}, "states_at_the_fermi_level_per_eV_per_atom": 0.32, "mean_states_per_eV_per_atom_in_ranges_from_the_fermi_level": {"−1.5 to 0 eV": 0.35, "−0.3 to 0 eV": 0.35, "0 to 0.3 eV": 0.32, "0 to 1.5 eV": 0.3}, "shares_at_the_fermi_level_percent": {"Pt 5d": 4, "Cu 3d": 2, "the rest": 94}, "states_at_the_fermi_level_per_eV_per_atom_of_its_element": {"Pt 5d": 0.14, "Cu 3d": 0.041}}, "structure": {"cell": {"a": 15.045, "b": 4.504, "c": 6.478, "beta": 112.61}, "sites": [["Mg", "4i", 0.1028, 0, 0.4431], ["Mg", "4i", 0.1673, 0, 0.9382], ["Mg", "4i", 0.3134, 0, 0.7318], ["Mg", "4i", 0.4757, 0, 0.2211], ["Pt", "2a", 0, 0, 0], ["Cu", "4i", 0.3187, 0, 0.3238]], "relaxed_in": "r²SCAN", "starting_structure": "a calculated one from the Alexandria database"}, "ground_state": {"method": "r²SCAN", "program": "our DFT code", "energy_above_hull_meV_per_atom": 60, "magnetic_order": "none"}, "notes_on_the_results": {"notes": ["Within 1.5 eV of the Fermi level the density of states, per eV and atom and averaged over about 0.1 eV, is highest (0.36) at −1.40 eV. Within 1.5 eV of the Fermi level it is lowest (0.26) at +1.30 eV.", "The rest of the states lies in shells that aren't named, such as most elements' outer s, or in no orbital, as between the atoms. At the Fermi level it is so large that the named shells are a poor description. Most metals' empty p shells aren't projected on, so their neighbours' counts and shares take in part of that weight."]}, "run_times": {"this_property": ["Our DFT code, r²SCAN single point with density of states (11 atoms, 384 k-points, 2,475-point k-mesh for the density of states): 67 s on 16 vCPUs (AMD EPYC)."]}}